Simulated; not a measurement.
{"formula": "Ca4Ti3O10", "space_group": "Pbca", "property": "surface energy and band edges", "of": {"face": "(0 1 0)", "termination": "3 O, with 2 Ca at 0.93 Å beneath it as cut"}, "method": {"name": "r²SCAN on a slab, with HSE06 for the band edges that are marked so", "program": "dft", "known_error": "In our tests on ten faces, ionisation energies were on average 0.4 eV off in HSE06 and 0.8 in r²SCAN, and up to 1.1 and 1.7 too low (MgO), and seven faces' affinities 0.3 and 0.4 eV off on average, and up to 0.9 and 1.2; the surface energy is untested."}, "notes": ["The band edges are the crystal's own, and leave out the face's states in the gap.", "The slab is bare and stoichiometric. A learned potential (PET-OMat) chose its cut and starting positions, from which r²SCAN relaxed it, with its middle held. A reconstruction may have been missed.", "The remaining notes are on the crystal's structure and ground state.", "The gap in r²SCAN is typically 20 to 30% too narrow, by our tests."], "values": {"surface_energy_J_per_m2": 1.09, "ionisation_energy_eV": 6.59, "electron_affinity_eV": 3.73, "ionisation_energy_hse06_eV": 7.33, "electron_affinity_hse06_eV": 3.3, "gap_at_face_eV": 2.66, "filled_surface_states_above_valence_top_eV": 0.21, "tensile_surface_stress_averaged_over_directions_N_per_m": 0.5, "outer_atoms_move_out_from_slab_middle_A": {"O": -0.21}}, "structure": {"cell": {"a": 5.392, "b": 5.453, "c": 27.007}, "sites": [["Ca", "8c", 0.0056, 0.0391, 0.4304], ["Ca", "8c", 0.0073, 0.5408, 0.7949], ["Ti", "4a", 0, 0, 0], ["Ti", "8c", 0.0005, 0.0082, 0.8578], ["O", "8c", 0.0644, 0.5193, 0.2877], ["O", "8c", 0.0736, 0.5175, 0.5704], ["O", "8c", 0.2104, 0.7125, 0.1512], ["O", "8c", 0.2107, 0.7081, 0.8692], ["O", "8c", 0.2093, 0.7095, 0.9891]], "relaxed_in": "r²SCAN", "starting_structure": "a calculated one from the Materials Project", "slab": {"atoms": 204, "thickness_A": 16.4, "surface_cell": {"a": 5.39, "b": 27.01, "gamma": 90.0}}}, "ground_state": {"method": "r²SCAN", "program": "dft", "energy_above_hull_meV_per_atom": 7, "magnetic_order": "none"}, "notes_on_the_results": {"notes": ["The cut breaks 13.7 Ca–O (2.43 to 2.64 Å) and 8.2 Ti–O (1.92 to 2.01 Å) bonds per nm², besides 8.2 Ca–O (3.07 to 3.10 Å) contacts, for the two new faces together."]}, "run_times": {"this_property": ["The learned potential PET-OMat, first guess at the structure, which DFT may not use (68 atoms): 16 s on 4 vCPUs (AMD EPYC).", "The learned potential PET-OMat, screening and relaxations of candidate slabs, 6 runs: from 7 s (at most 128 atoms) to 6.2 min (at most 200 atoms, 4 faces) on 16 vCPUs, summing to 16 min.", "r²SCAN relaxation in a fixed cell, 6 runs (cell with vacuum): from 30 s (68 atoms, 9 k-points, 7 steps) to 2.0 min (204 atoms, 3 k-points, 7 steps) on 16 vCPUs (AMD EPYC), summing to 8.2 min.", "r²SCAN single point, 12 runs: from 14 s (68 atoms, 16 k-points) to 2.1 min (204 atoms, 4 k-points, cell with vacuum) on 16 vCPUs (AMD EPYC), summing to 10 min.", "r²SCAN single point with band energies, 4 runs: from 15 s (68 atoms, 18 k-points, bands at 1 k-point) to 5.9 min (204 atoms, 4 k-points, bands at 13 k-points, cell with vacuum) on 16 vCPUs (AMD EPYC), summing to 15 min.", "HSE06 single point with band energies (68 atoms, 12 k-points, bands at 2 k-points): 69 s on 32 vCPUs (AMD EPYC).", "HSE06 single point, 3 runs (cell with vacuum): from 1.9 min (68 atoms, 9 k-points) to 6.2 min (136 atoms, 3 k-points) on 16 vCPUs (AMD EPYC), summing to 13 min.", "Together these used 18 vCPU-hours.", "These runs were for 3 cuts of its faces together."]}}